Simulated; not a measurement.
{"formula": "Fe3Pt2", "space_group": "P4/mmm", "property": "shifts of the vibrations at Γ with pressure", "method": {"name": "harmonic modes at Γ, from force constants by displacements in r²SCAN, in cells with 2% less and more volume, with the shape and atoms relaxed, in the same magnetic order", "program": "The DFT code, with our own scripts for the modes and their slopes", "known_error": "In our only test on a metal, Sb, the slope was nearly twice the measured one, while in 14 insulators without moments, half of 62 measured slopes, all under 10 cm⁻¹ per GPa, were met within 0.4."}, "notes": ["A Grüneisen parameter is −d ln ν/d ln V, and a slope is that times the frequency over the bulk modulus, both at zero pressure and 0 K.", "Under 50 cm⁻¹ neither a Grüneisen parameter nor a slope counts as a value, since a small error in the forces can change them much.", "In our tests, two codes' Grüneisen parameters differed by up to 0.15 for lines above 170 cm⁻¹, and mostly by up to 0.4 for those from 90 to 150, and none under 90 was compared. For a line near 90 cm⁻¹ that pressure softens fast, they were −5.9 and −4.4.", "In our tests on 20 non-magnetic metals in r²SCAN, 1.5 times the k-points along each axis changed the highest line's Grüneisen parameter by 3% or less in 18, and by 10 and 14% in the other two.", "The k-points can move a metal's low modes far: in our tests a denser mesh raised one by half in one metal, and made a large imaginary one real in another.", "Wavevectors q are in the reciprocal axes of the conventional cell.", "The values leave out spin–orbit coupling.", "The remaining notes are on the crystal's structure and ground state.", "r²SCAN puts the magnetic metals Cr, Fe and Co too low in energy beside many of their compounds, so one that has been made can seem unstable, most of all where that element is among its competing phases.", "r²SCAN can give a metal moments that are too large, or that the real one lacks, and can choose the wrong order."], "caution": "Some of these results are doubtful; see the notes after them.", "values": {"highest_mode_slope_cm-1_per_GPa": 2.5, "highest_mode_gruneisen_parameter": 1.7, "least_gruneisen_parameter_of_modes_from_50_cm-1": 1.7, "modes": [{"frequency_cm-1": 46, "symmetry": "Eu", "allowed_in": "infrared", "gruneisen_parameter": null, "slope_cm-1_per_GPa": null, "kinetic_energy_and_motion": "Pt 79%, Fe 21%"}, {"frequency_cm-1": 47, "symmetry": "Eg", "allowed_in": "Raman", "gruneisen_parameter": null, "slope_cm-1_per_GPa": null, "kinetic_energy_and_motion": "Pt 84%, Fe 16%"}, {"frequency_cm-1": 67, "symmetry": "Eg", "allowed_in": "Raman", "gruneisen_parameter": 3.0, "slope_cm-1_per_GPa": 0.9, "kinetic_energy_and_motion": "Pt 97%"}, {"frequency_cm-1": 69, "symmetry": "A1g", "allowed_in": "Raman", "gruneisen_parameter": 2.5, "slope_cm-1_per_GPa": 0.8, "kinetic_energy_and_motion": "Pt 84%, Fe 16%"}, {"frequency_cm-1": 83, "symmetry": "A2u", "allowed_in": "infrared", "gruneisen_parameter": 2.0, "slope_cm-1_per_GPa": 0.8, "kinetic_energy_and_motion": "Pt 77%, Fe 23%"}, {"frequency_cm-1": 109, "symmetry": "A1g", "allowed_in": "Raman", "gruneisen_parameter": 2.6, "slope_cm-1_per_GPa": 1.4, "kinetic_energy_and_motion": "Pt 98%"}, {"frequency_cm-1": 117, "symmetry": "Eu", "allowed_in": "infrared", "gruneisen_parameter": 2.2, "slope_cm-1_per_GPa": 1.2, "kinetic_energy_and_motion": "Fe 72%, Pt 28%"}, {"frequency_cm-1": 152, "symmetry": "A2u", "allowed_in": "infrared", "gruneisen_parameter": 2.1, "slope_cm-1_per_GPa": 1.6, "kinetic_energy_and_motion": "Fe 69%, Pt 31%"}, {"frequency_cm-1": 154, "symmetry": "Eg", "allowed_in": "Raman", "gruneisen_parameter": 2.6, "slope_cm-1_per_GPa": 1.9, "kinetic_energy_and_motion": "Fe 87%"}, {"frequency_cm-1": 154, "symmetry": "Eu", "allowed_in": "infrared", "gruneisen_parameter": 2.6, "slope_cm-1_per_GPa": 1.9, "kinetic_energy_and_motion": "Fe 86%"}, {"frequency_cm-1": 172, "symmetry": "Eu", "allowed_in": "infrared", "gruneisen_parameter": 2.11, "slope_cm-1_per_GPa": 1.7, "kinetic_energy_and_motion": "Fe 92%"}, {"frequency_cm-1": 184, "symmetry": "Eg", "allowed_in": "Raman", "gruneisen_parameter": 1.8, "slope_cm-1_per_GPa": 1.6, "kinetic_energy_and_motion": "Fe 93%"}, {"frequency_cm-1": 237, "symmetry": "A1g", "allowed_in": "Raman", "gruneisen_parameter": 2.6, "slope_cm-1_per_GPa": 3.0, "kinetic_energy_and_motion": "Fe 85%, Pt 15%"}, {"frequency_cm-1": 239, "symmetry": "A2u", "allowed_in": "infrared", "gruneisen_parameter": 2.35, "slope_cm-1_per_GPa": 2.7, "kinetic_energy_and_motion": "Fe 82%, Pt 18%"}, {"frequency_cm-1": 241, "symmetry": "Eu", "allowed_in": "infrared", "gruneisen_parameter": 2.71, "slope_cm-1_per_GPa": 3.1, "kinetic_energy_and_motion": "Fe 99%"}, {"frequency_cm-1": 255, "symmetry": "A1g", "allowed_in": "Raman", "gruneisen_parameter": 2.03, "slope_cm-1_per_GPa": 2.5, "kinetic_energy_and_motion": "Fe 98%"}, {"frequency_cm-1": 258, "symmetry": "A2u", "allowed_in": "infrared", "gruneisen_parameter": 1.79, "slope_cm-1_per_GPa": 2.2, "kinetic_energy_and_motion": "Fe 97%"}, {"frequency_cm-1": 309, "symmetry": "A2u", "allowed_in": "infrared", "gruneisen_parameter": 1.7, "slope_cm-1_per_GPa": 2.5, "kinetic_energy_and_motion": "Fe 99%"}], "bulk_modulus_GPa": 208, "percent_change_of_axes_for_1_percent_of_volume": {"a": 0.3, "c": 0.4}}, "structure": {"cell": {"a": 2.762, "c": 17.739}, "sites": [["Fe", "1a", 0, 0, 0], ["Fe", "1d", 0.5, 0.5, 0.5], ["Fe", "2g", 0, 0, 0.2076], ["Fe", "2g", 0, 0, 0.4126], ["Pt", "2h", 0.5, 0.5, 0.1032], ["Pt", "2h", 0.5, 0.5, 0.3131]], "relaxed_in": "r²SCAN", "starting_structure": "a guess, made by putting other elements into another crystal's structure, and relaxing or resizing it with learned potentials"}, "ground_state": {"method": "r²SCAN", "program": "dft", "energy_above_hull_meV_per_atom": 16, "magnetic_order": "ferromagnetic"}, "notes_on_the_results": {"notes": ["If it's really a metal, free electrons largely hide the infrared lines.", "Its harmonic spectrum, by frozen waves, has a mode of 64i cm⁻¹ at q = (1/4, 0, 1/2), so the crystal may distort at 0 K, and all of this is for the undistorted structure. r²SCAN can invent an imaginary mode in a magnetic metal: in our test it gave a stable ferromagnet (hcp Co) a large one, in two programs."]}, "run_times": {"this_property": ["r²SCAN relaxation in a fixed cell, 5 runs (10 atoms, 676 k-points, spin-polarised): from 18 s to 38 s (both of those: 3 steps) on 16 vCPUs (AMD EPYC), summing to 2.3 min.", "r²SCAN finite-difference Γ-point phonons with their ground state, 3 runs (10 atoms, 676 k-points, spin-polarised): 8.1 to 8.7 min each on 16 vCPUs (AMD EPYC), summing to 25 min.", "Together these used 7.2 vCPU-hours."]}}